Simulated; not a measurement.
{"formula": "C2H6ClCuN7", "space_group": "P2_1/c", "property": "Bader charges", "method": {"name": "r²SCAN+rVV10, with Bader's analysis of the density", "program": "our DFT code", "known_error": "In our tests on over 100 crystals, our DFT code's and VASP's mean charges of an element differed by 0.01 e in the median, and by about 0.3 e at most, in perchlorates, where our DFT code's match a calculation with all the electrons."}, "notes": ["Sites are numbered by element in the order of the structure's list, and are given only where an element's atoms differ by 0.05 e or more.", "A Bader charge is not an oxidation state: in a salt it's usually smaller, and in an alloy it also counts how the atoms share the space.", "Our own script averages the atoms' charges, and gives any maximum of the density on a bond between two like atoms of a non-metal or metalloid to those atoms.", "The remaining notes are on the crystal's structure and ground state.", "r²SCAN makes azides too stable beside N₂. So an azide can seem stable though the real one would release energy by giving off N₂.", "Without a U, the gap in r²SCAN+rVV10 of a compound with moments on an open d shell can be several times too narrow.", "r²SCAN+rVV10 can choose the wrong magnetic order, or give one to a crystal that really has none."], "structure": {"cell": {"a": 5.421, "b": 11.106, "c": 12.211, "beta": 107.19}, "sites": [["Cu", "4e", 0.2469, 0.0697, 0.0067], ["C", "4e", 0.2141, 0.1317, 0.5433], ["C", "4e", 0.4261, 0.1799, 0.4994], ["N", "4e", 0.1244, 0.5613, 0.5928], ["N", "4e", 0.1712, 0.5422, 0.6946], ["N", "4e", 0.2205, 0.5253, 0.7911], ["N", "4e", 0.2504, 0.6671, 0.2114], ["N", "4e", 0.3423, 0.2127, 0.9272], ["N", "4e", 0.3265, 0.6139, 0.2962], ["N", "4e", 0.3987, 0.5583, 0.3837], ["H", "4e", 0.0379, 0.1145, 0.4741], ["H", "4e", 0.1914, 0.235, 0.8577], ["H", "4e", 0.2763, 0.0513, 0.5951], ["H", "4e", 0.4035, 0.7026, 0.9304], ["H", "4e", 0.4899, 0.1855, 0.897], ["H", "4e", 0.4791, 0.1082, 0.4491], ["Cl", "4e", 0.1254, 0.2394, 0.6367]], "relaxed_in": "r²SCAN+rVV10", "starting_structure": "a measured one from the Crystallography Open Database"}, "values": {"mean_charges_e": {"Cu": 1.1, "C": 0.22, "N": -0.34, "H": 0.2, "Cl": -0.32}, "charges_of_unlike_sites_e": {"C1": 0.09, "C2": 0.35, "N1": -0.4, "N2": -0.21, "N3": -0.01, "N4": -0.11, "N5": -1.1, "N6": -0.22, "N7": -0.37, "H1": 0.1, "H2": 0.42, "H3": 0.09, "H4": 0.08, "H5": 0.44, "H6": 0.06}, "mean_basin_volumes_Å3": {"Cu": 9.9, "C": 8.2, "N": 13.3, "H": 5.0, "Cl": 26.5}}, "ground_state": {"method": "r²SCAN+rVV10", "program": "our DFT code", "energy_above_hull_meV_per_atom": 399, "magnetic_order": "antiferromagnetic"}, "notes_on_the_results": {"notes": ["The remaining notes are on the crystal's structure and ground state.", "Its volume ends 8% smaller than in the measured structure from which it began. The calculation leaves out thermal and zero-point expansion."]}, "run_times": {"this_property": ["Our DFT code, r²SCAN+rVV10 single point with Bader charges (136 atoms, 36 k-points, spin-polarised): 4.4 min on 16 vCPUs (AMD EPYC)."]}}